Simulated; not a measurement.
{"formula": "LaRh", "space_group": "Cmcm", "property": "relaxed structure and ground state", "method": {"name": "r²SCAN0", "program": "dft", "in_general": "The crystal is relaxed with density functional theory in a plane-wave PAW code, using r²SCAN0, a hybrid of r²SCAN with a quarter of exact exchange, with spin. DFT starts from a learned potential's guess (PET-MAD or PET-OMat) where that lies near the starting structure, and from the starting structure too where the guess goes far. A few collinear magnetic orders are tried wherever a moment survives, and the relaxation keeps the starting symmetry unless such an order lowers it. All this is at 0 K, for perfectly ordered crystals, without zero-point energy, spin–orbit coupling, a Hubbard U or long-range dispersion forces. Here r²SCAN relaxes each crystal first and searches its magnetic orders. r²SCAN0 then relaxes it again on a coarser k-mesh, and its energy is corrected to the usual mesh by the change that r²SCAN shows between the two. In HSE06, where we tested it, that leaves an error of about 2 meV per atom in an insulator, and up to 20 in a metal. Where both functionals give a crystal no moments and a gap of over 0.15 eV, and r²SCAN shows that the coarser mesh displaces its structure, that is corrected in the same way."}, "notes": ["r²SCAN0 began from r²SCAN's result, and ran on a coarser k-mesh. Its energy is corrected to the usual mesh by the change that r²SCAN shows between the two, which in a metal leaves it uncertain by 5 to 20 meV per atom."], "structure": {"cell": {"a": 3.963, "b": 11.408, "c": 4.16}, "sites": [["La", "4c", 0, 0.1385, 0.25], ["Rh", "4c", 0, 0.4107, 0.25]], "relaxed_in": "r²SCAN0", "starting_structure": "a calculated one from the Materials Project", "before_relaxation": {"space_group": "Cmcm", "cell": {"a": 3.965, "b": 11.485, "c": 4.148}, "sites": [["La", "4c", 0, 0.1386, 0.25], ["Rh", "4c", 0, 0.4116, 0.25]]}}, "values": {"volume_Å3_per_atom": 23.51, "density_g_per_cm3": 8.54, "formation_energy_eV_per_atom": -0.968, "band_gap_eV": 0.0, "magnetic_order": "none"}, "notes_on_the_results": {"notes": ["Relaxed LaRh: space group Cmcm, 4 atoms in the primitive cell, 23.51 Å³ per atom, 8.54 g/cm³", "Neighbours: La has 7 Rh (4 at 2.93, 1 at 3.11 and 2 at 3.27 Å) and 8 La (2 at 3.78, 4 at 3.84 and 2 at 3.96 Å). Rh has 2 Rh at 2.91 Å and 7 La (4 at 2.93, 1 at 3.11 and 2 at 3.27 Å).", "Formation energy: −0.968 eV per atom, from double hcp La (space group P6_3/mmc) and fcc Rh (space group Fm-3m).", "Magnetism: no moments. No lower state with moments came from a search in r²SCAN, or from a start with high spins in r²SCAN0.", "r²SCAN had relaxed the crystal to 23.62 Å³ per atom.", "Band gap (r²SCAN0): none, so it is a metal."]}, "run_times": {"this_calculation": ["r²SCAN single point, 6 runs (4 atoms): from 4 s (288 k-points) to 13 s (2,304 k-points) on 4 vCPUs (AMD EPYC), summing to 49 s.", "r²SCAN relaxation (4 atoms, 400 k-points, 7 steps): 17 s on 4 vCPUs (AMD EPYC).", "r²SCAN relaxation (4 atoms, 2,304 k-points, 6 steps): 17 s on 16 vCPUs (AMD EPYC).", "r²SCAN0 single point, 3 runs (4 atoms, 288 k-points): from 90 s to 2.6 min (spin-polarised) on 16 vCPUs (AMD EPYC), summing to 6.3 min.", "r²SCAN0 relaxation (4 atoms, 288 k-points, 5 steps): 3.4 min on 16 vCPUs (AMD EPYC).", "Together these used 2.7 vCPU-hours."]}}